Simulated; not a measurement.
{"formula": "Cs2CaGeI6", "space_group": "P4/mmm", "property": "spin–orbit splittings at the band edges", "method": {"name": "r²SCAN with spin–orbit coupling", "program": "dft", "known_error": "In our tests on 11 semiconductors with no atom heavier than tellurium, r²SCAN's split-off energies were typically 5% under the measured ones (in Carrier and Wei, arXiv:cond-mat/0403409), while its gaps are usually too narrow, and its spin splittings have had only one test against measurement (Sakano et al., arXiv:1205.3005)."}, "notes": ["The bands, and so the gap, were made self-consistent with spin–orbit coupling, with no atom moved.", "The crystal has an inversion, which with time reversal keeps every level twofold, so no band's spins are split.", "The remaining notes are on the crystal's structure and ground state.", "The gap of a halide in r²SCAN+rVV10 is typically 25 to 35% too narrow, by our tests.", "With spin–orbit coupling a gap in r²SCAN+rVV10 is usually too narrow, so it needn't be nearer the real one than the gap without."], "structure": {"cell": {"a": 5.992, "c": 12.051}, "sites": [["Cs", "2g", 0, 0, 0.2557], ["Ca", "1c", 0.5, 0.5, 0], ["Ge", "1d", 0.5, 0.5, 0.5], ["I", "2e", 0, 0.5, 0.5], ["I", "2f", 0, 0.5, 0], ["I", "2h", 0.5, 0.5, 0.2562]], "relaxed_in": "r²SCAN+rVV10", "starting_structure": "a calculated one from the Alexandria database"}, "values": {"r²SCAN_gap_without_the_coupling_eV": 1.26, "r²SCAN_gap_with_the_coupling_eV": 1.07, "valence_top_at": "A", "conduction_bottom_at": "M", "valence_spin_splitting_meV": 0, "valence_spin_splitting_coefficient_α_eV_Å": 0, "conduction_spin_splitting_meV": 0, "conduction_spin_splitting_coefficient_α_eV_Å": 0}, "ground_state": {"method": "r²SCAN+rVV10", "program": "dft", "energy_above_hull_meV_per_atom": 32, "magnetic_order": "none"}, "notes_on_the_results": {"notes": ["Without the coupling, neither edge is a threefold level that lies clear of the other bands, so no split-off energy is given."]}, "run_times": {"this_property": ["r²SCAN single point, 2 runs (10 atoms): 13 s (32 k-points) and 19 s (100 k-points) on 4 vCPUs (Intel Xeon).", "r²SCAN single point with band energies, 6 runs (10 atoms, 32 k-points): from 15 s (bands at 9 k-points) to 26 s (bands at 25 k-points) on 4 vCPUs (Intel Xeon), summing to 1.9 min.", "r²SCAN+SOC single point with band energies (10 atoms, 32 k-points, with a search for the band edges over many further k-points): 28 s on 16 vCPUs (Intel Xeon).", "Together these used 17 vCPU-minutes."]}}